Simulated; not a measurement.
{"fragment": "Mo(NH3)F2", "formula": "MoH3NF2", "face": "β-Mo₂N(001)", "about": "Part of a network of reactions for the thermal atomic layer deposition of Mo2N on itself. The slab was cut from the crystal at rev-vdW-DF2's lattice (a = 4.244, c = 7.987 Å), and is 10.3 Å thick, with its lowest 67% of atoms held and Mo and N outermost. In rev-vdW-DF2 it had the lowest surface energy of 12 endings with the film's own formula, of 8 low-index faces that aren't polar, each in its smallest cell. In rev-vdW-DF2's tests of this slab with Cl, CO and an adatom, a finer k-mesh than the energies' moved an energy of adsorption by up to 0.03 eV (1.3%), a wider cell (where the site was the same) by 0.01 eV (0.4%), and more held layers by 0.01 eV (0.6%), where the percentages are of those energies' mean size. In rev-vdW-DF2 3.5% of the bulk crystal's phonon modes are imaginary, down to 125i cm⁻¹, so it may distort, though this slab didn't. By that functional's static energies this ending would take up more N wherever the film is stable, so a lone fragment here binds to a face that would probably be partly covered. Vibrations are taken on a rigid slab, so by the reduced mass the stretch of a bond to one of its N, other than H's, can be a quarter or more too low. The film is taken to be this form of the crystal, though it may grow in another, or be amorphous.", "method": "Plane-wave PAW DFT. rev-vdW-DF2 made the structures and vibrations, from starts that learned potentials proposed, and r²SCAN+rVV10, optB88-vdW and RPBE are single points on those structures. optB88-vdW is close kin to rev-vdW-DF2, so their agreement shows little, and RPBE has no dispersion, so it binds large fragments too weakly. A star marks what is adsorbed. Each fragment is alone in its cell on a clean face, where a film that grows is crowded and rough. Energies are electronic, with no zero-point energy unless they say so. The slab is Mo72N36, with its lowest 72 atoms held, in a cell of 1.08 nm² by 27.5 Å, with a dipole correction. Its k-mesh is 2×2 shifted for structures and 3×3 shifted for energies, which are extrapolated from a Gaussian smearing of 0.2 eV. Each energy had a search for lower electronic states. rev-vdW-DF2's also tested for a magnet, and the other methods have spin only where it found one. Free molecules and solids were relaxed in rev-vdW-DF2 too, in cells and meshes of their own, and each method has one cutoff for them and the slab. Atoms count as bonded within 1.22 times the sum of their covalent radii plus 0.1 Å, and hollows of different stacking aren't told apart. Wavenumbers are with the slab held still, so by the reduced mass the stretch of a bond to one of its atoms is too low, by up to about half where that atom is much the lighter.", "search": "The learned potential PET-MAD relaxed 112 starts, which were made by docking it at random sites. It then tried 64 changes to the lowest. Another learned potential relaxed 144 more starts. DFT relaxed 4 of the proposed structures.", "known_errors": ["Against 9 binding energies of H, O and small molecules on Ru, Rh and Ir, derived from measurements, the mean absolute error was 0.33 eV (29% of the mean size) in rev-vdW-DF2, 0.49 (43%) in r²SCAN+rVV10, 0.33 (29%) in optB88-vdW and 0.29 (25%) in RPBE. In rev-vdW-DF2, all of them were too strong. RPBE's error is mostly that of NH₃ and two alkanes, which it binds too weakly or not at all. In rev-vdW-DF2, 7 differences between them of over 0.2 eV (0.61 on average) were 25% off, and 100% had the right sign. So rev-vdW-DF2 missed our pass mark (0.2 eV and 25%, with differences under 50% off and 85% right in sign). Trends between faces are barely tested. No measured case had a halogen, a precursor or a large ligand, or was on Mo or a compound.", "In all 26 whole reactions that were checked against tabulated enthalpies (of metal halides, carbonyls and RuO₄), all four methods put the way from the gaseous precursor to the film too far uphill, by a mean 1.6 to 1.9 eV a molecule (47% to 57% of the mean size). Their spread doesn't show this error, and how it's shared among the steps is unknown.", "A random 75 early fragments were searched again, about three times as hard and from another seed. In rev-vdW-DF2 that found a state over 0.1 eV lower (3% of a mean formation energy) in 6 of them, by at most 0.8 eV. The larger ones among them had had about 50 to 65 starts on PET-MAD, where later ones have 112."], "first_starts_that_became_something_else_on_PET-MAD": {"Mo(NH3)F* + F*": 7, "MoF2* + NH3*": 1}, "formation_energy_eV": {"reaction": "Mo(solid) + 2 HF(g) + NH3(g) → Mo(NH3)F2* + H2(g)", "rev-vdW-DF2": -3.08, "r²SCAN+rVV10": -3.49, "optB88-vdW": -3.36, "RPBE": -2.01, "range": "1.48 eV, 50% of their mean size (0.41 eV without RPBE)", "signs": "agree"}, "in_rev-vdW-DF2": {"bonded": "Mo to 4 Mo; F to 1 Mo (×2)", "bonds_to_the_slab_Å": {"Mo1–Mo(s)": [2.29, 2.76, 2.76, 3.03], "F2–Mo(s)": [2.14], "F3–Mo(s)": [2.14]}, "own_bonds_Å": {"Mo1–F2": 2.05, "Mo1–F3": 2.05, "Mo1–N4": 2.26, "N4–H5": 1.02, "N4–H6": 1.02, "N4–H7": 1.02}, "bader_charge_e": -0.46, "bader_charges_e": {"Mo1": 0.85, "F2": -0.71, "F3": -0.71, "N4": -1.05, "H5": 0.39, "H6": 0.39, "H7": 0.38}, "work_function_eV": {"clean": 4.15, "with_it": 3.09}, "d_band_centre_of_the_bonded_atoms_when_clean_eV": -0.3, "largest_move_of_a_slab_atom_Å": 0.27, "wavenumbers_cm-1": "72 84 87 126 133 187 190 222 309 316 359 440 464 530 592 1143 1586 1602 3332 3441 3451", "poses_and_their_eV_above_it_on_the_structures_mesh": [["Mo to 4 Mo; F to 1 Mo (×2)", 0.0], ["Mo to 4 Mo; F to 1 Mo (×2)", 0.11]], "structure_Å": "Mo1 0.00 0.00 1.53; F2 -1.27 1.57 1.90; F3 1.57 -1.27 1.90; N4 -0.64 -0.63 3.60; H5 0.11 -1.10 4.11; H6 -1.41 -1.30 3.49; H7 -0.99 0.15 4.16; Mo(s) -1.14 -1.14 -0.10; Mo(s) 1.73 1.71 -0.28; Mo(s) -1.15 1.80 -0.23; Mo(s) 1.79 -1.16 -0.23"}, "run_times": ["a search for a fragment's poses with the learned potential PET-MAD (115 atoms): 859 s on 16 vCPUs (AMD EPYC).", "relaxations with a learned potential, and not DFT (115 atoms): 28 s on one shared H100.", "rev-vdW-DF2 relaxation of a slab, 5 runs (108 to 115 atoms): 56 to 1,752 s each on 16 vCPUs (AMD EPYC, Intel Xeon).", "rev-vdW-DF2 single point on a slab, with a search for lower electronic states, 3 runs (108 to 115 atoms): 31 to 3,376 s each on 16 vCPUs (AMD EPYC, Intel Xeon).", "r²SCAN+rVV10 single point on a slab, with a search for lower electronic states, 2 runs (108 to 115 atoms): 227 to 261 s each on 16 vCPUs (AMD EPYC).", "optB88-vdW single point on a slab, with a search for lower electronic states, 2 runs (108 to 115 atoms): 65 to 95 s each on 16 vCPUs (AMD EPYC, Intel Xeon).", "RPBE single point on a slab, with a search for lower electronic states, 2 runs (108 to 115 atoms): 122 to 191 s each on 16 vCPUs (Intel Xeon).", "rev-vdW-DF2 force constants of an adsorbate by finite differences in the DFT code, 2 runs (115 atoms): 410 to 458 s each on 16 vCPUs (AMD EPYC, Intel Xeon)."]}